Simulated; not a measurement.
{"formula": "Ba2RhPdIn4", "space_group": "Amm2", "property": "relaxed structure and formation energy", "method": {"name": "r²SCAN", "program": "dft", "known_error": "On alloys and other crystals with few anions or none in our tests, it missed measured formation enthalpies by 0.05 eV per atom and volumes by 1.5% on average. Its competing phases and elements may have used one too. Put on one zero, their energies agreed within 0.13 meV per atom in nine of ten, but about one magnetic run in fifty ended in another state."}, "notes": ["A learned potential took the relaxation's first steps, and DFT finished it. No distortion of lower symmetry was looked for, except any that an order of spins or orbitals brings, so the crystal may be unstable against one.", "The hull is built from a list of measured and predicted phases of these elements, in the same method. Most of those were relaxed by a learned potential and then loosely by DFT, which in a few left the potential's cell as it was.", "In our tests the cohesive energies of 22 transition metals missed by 0.4 eV per atom on average, and a compound carries its elements' errors in proportion.", "The states at the Fermi level are averaged over about 0.1 eV.", "A label such as Ba1 counts that element's sites, in the structure's order.", "Our list of phases has no other structure of this formula, so none was compared."], "structure": {"cell": {"a": 8.033, "b": 4.583, "c": 11.589}, "sites": [["Ba", "2a", 0, 0, 0], ["Ba", "2b", 0.5, 0, 0.0965], ["Rh", "2a", 0, 0, 0.2623], ["Pd", "2b", 0.5, 0, 0.8263], ["In", "4c", 0.1897, 0, 0.7161], ["In", "4c", 0.3027, 0, 0.3792]], "relaxed_in": "r²SCAN", "before_relaxation": {"source": "a calculated one from the Open Quantum Materials Database", "space_group": "Amm2", "cell": {"a": 8.148, "b": 4.588, "c": 11.6}, "sites": [["Ba", "2a", 0, 0, 0], ["Ba", "2b", 0.5, 0, 0.107], ["Rh", "2a", 0, 0, 0.27], ["Pd", "2b", 0.5, 0, 0.8319], ["In", "4c", 0.1906, 0, 0.7165], ["In", "4c", 0.302, 0, 0.3898]]}}, "values": {"formation_energy_eV_per_atom": -0.641, "energy_above_hull_meV_per_atom": 0, "cohesive_energy_eV_per_atom": 3.54, "band_gap_eV": 0.0, "states_at_fermi_level_per_eV_per_atom": 0.45, "unenhanced_sommerfeld_coefficient_mJ_per_K2_per_mol_of_atoms": 1.06, "density_g_per_cm3": 7.34, "volume_Å3_per_atom": 26.67, "magnetic_order": "none", "dimensions_of_bonding": 3, "is_polar": true, "nearest_neighbours_Å": {"Rh–In": 2.78, "Pd–In": 2.8, "Ba–Rh": 3.04, "Ba–Pd": 3.13}, "neighbours": {"Ba1": "3 Rh (1 at 3.04 and 2 at 3.58 Å) and 10 In (4 at 3.62, 2 at 3.63 and 4 at 3.72 Å)", "Ba2": "3 Pd (1 at 3.13 and 2 at 3.51 Å) and 10 In (2 at 3.64, 4 at 3.66 and 4 at 3.76 Å)", "Rh": "6 In (2 at 2.78 and 4 at 2.80 Å) and 3 Ba (1 at 3.04 and 2 at 3.58 Å)", "Pd": "6 In (2 at 2.80 and 4 at 2.85 Å) and 3 Ba (1 at 3.13 and 2 at 3.51 Å)", "In1": "1 Pd at 2.80 Å, 2 Rh at 2.80 Å, 3 In (1 at 3.05 and 2 at 3.11 Å) and 5 Ba (1 at 3.63, 2 at 3.66 and 2 at 3.72 Å)", "In2": "1 Rh at 2.78 Å, 2 Pd at 2.85 Å, 3 In (2 at 3.11 and 1 at 3.17 Å) and 5 Ba (2 at 3.62, 1 at 3.64 and 2 at 3.76 Å)"}, "lowest_mixture_of_other_formulas": [{"formula": "BaPdIn2", "space_group": "Cmcm", "share_of_atoms": 0.5, "formation_energy_eV_per_atom": -0.685, "structure_is_from": "the Materials Project"}, {"formula": "BaRhIn2", "space_group": "Cmcm", "share_of_atoms": 0.5, "formation_energy_eV_per_atom": -0.59, "structure_is_from": "the Materials Project"}], "energy_above_that_mixture_meV_per_atom": -3}, "notes_on_the_results": {"notes": ["The formation energy is relative to bcc Ba, fcc Rh, fcc Pd (ferromagnetic in r²SCAN, unlike the real metal; the moments lower that metal by about 10 meV per Pd atom) and tetragonal In.", "No lower state came from starting with parallel or opposed spins."]}, "run_times": {"relaxation_and_ground_state": ["The learned potential PET-MAD, first guess at the structure, which DFT may not use (8 atoms): 25 s on 4 vCPUs (AMD EPYC).", "r²SCAN single point, 6 runs (8 atoms): from 13 s (48 k-points, spin-polarised) to 39 s (480 k-points) on 4 vCPUs (AMD EPYC), summing to 2.4 min.", "r²SCAN single point, 4 runs (16 atoms, 96 k-points, spin-polarised, light settings): 24 to 31 s each on 16 vCPUs (AMD EPYC), summing to 1.9 min.", "r²SCAN relaxation, 2 runs (8 atoms): 13 s (240 k-points, 4 steps) and 26 s (480 k-points, 5 steps) on 16 vCPUs (AMD EPYC).", "r²SCAN single point with band energies (8 atoms, 240 k-points, bands at 172 k-points): 24 s on 16 vCPUs (AMD EPYC).", "Together these used 57 vCPU-minutes."]}}